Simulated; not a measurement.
{"formula": "K2ScSbTe4", "space_group": "P2/m", "property": "relaxed structure and formation energy", "method": {"name": "r²SCAN+rVV10", "program": "dft"}, "notes": ["A learned potential took the relaxation's first steps, and DFT finished it. No distortion of lower symmetry was looked for, except any that an order of spins or orbitals brings, so the crystal may be unstable against one.", "The values with spin–orbit coupling rest on a further run, with no atom moved. All the others leave it out.", "The hull is built from a list of measured and predicted phases of these elements, in the same method. Most of those were relaxed by a learned potential and then loosely by DFT, which in a few left the potential's cell as it was.", "In our tests the cohesive energies of 22 transition metals missed by 0.4 eV per atom on average, and a compound carries its elements' errors in proportion.", "A label such as K1 counts that element's sites, in the structure's order.", "The formation energy is relative to bcc K, hcp Sc (ferromagnetic in r²SCAN+rVV10, unlike the real metal; the moments lower that metal by about 40 meV per Sc atom), rhombohedral Sb and trigonal Te.", "Our list of phases has no other structure of this formula, so none was compared.", "The gap in r²SCAN+rVV10 is typically 20 to 30% too narrow, by our tests.", "With spin–orbit coupling a gap in r²SCAN+rVV10 is usually too narrow, so it needn't be nearer the real one than the gap without."], "structure": {"cell": {"a": 7.628, "b": 4.361, "c": 8.443, "beta": 107.07}, "sites": [["K", "1a", 0, 0, 0], ["K", "1e", 0.5, 0.5, 0], ["Sc", "1f", 0, 0.5, 0.5], ["Sb", "1g", 0.5, 0, 0.5], ["Te", "2m", 0.2251, 0, 0.701], ["Te", "2n", 0.2541, 0.5, 0.2946]], "relaxed_in": "r²SCAN+rVV10", "before_relaxation": {"source": "a calculated one from the Alexandria database", "space_group": "P2/m", "cell": {"a": 7.706, "b": 4.406, "c": 8.57, "beta": 106.99}, "sites": [["K", "1a", 0, 0, 0], ["K", "1e", 0.5, 0.5, 0], ["Sc", "1f", 0, 0.5, 0.5], ["Sb", "1g", 0.5, 0, 0.5], ["Te", "2m", 0.2232, 0, 0.6977], ["Te", "2n", 0.2542, 0.5, 0.2979]]}}, "values": {"formation_energy_eV_per_atom": -1.049, "energy_above_hull_meV_per_atom": 1, "cohesive_energy_eV_per_atom": 3.41, "band_gap_eV": 1.41, "gap_is_direct": true, "least_direct_gap_eV": 1.41, "density_g_per_cm3": 4.67, "volume_Å3_per_atom": 33.56, "magnetic_order": "none", "formation_energy_with_spin_orbit_eV_per_atom": -1.039, "band_gap_with_spin_orbit_eV": 1.24, "least_direct_gap_with_spin_orbit_eV": 1.24, "dimensions_of_bonding": 3, "is_polar": false, "nearest_neighbours_Å": {"Sc–Te": 2.96, "Sb–Te": 3.06, "K–Te": 3.44}, "neighbours": {"K1": "6 Te at 3.44 Å [KTe₆ octahedron, angles 77 to 103°]", "K2": "6 Te (4 at 3.52 and 2 at 3.53 Å) [KTe₆ octahedron, angles 76 to 104°]", "Sc": "6 Te (2 at 2.96 and 4 at 2.98 Å) [ScTe₆ octahedron, angles 86 to 94°]", "Sb": "6 Te at 3.06 Å [SbTe₆ octahedron, angles 85 to 95°]", "Te1": "2 Sc at 2.98 Å, 1 Sb at 3.06 Å and 3 K (1 at 3.44 and 2 at 3.52 Å)", "Te2": "1 Sc at 2.96 Å, 2 Sb at 3.06 Å and 3 K (2 at 3.44 and 1 at 3.53 Å)"}, "lowest_mixture_of_other_formulas": [{"formula": "K3ScSb2Te6", "space_group": "C2/m", "share_of_atoms": 0.5, "formation_energy_eV_per_atom": -0.906, "structure_is_from": "Alexandria"}, {"formula": "K3Sc2SbTe6", "space_group": "C2/m", "share_of_atoms": 0.5, "formation_energy_eV_per_atom": -1.195, "structure_is_from": "Alexandria"}], "energy_above_that_mixture_meV_per_atom": 1}, "notes_on_the_results": {"notes": ["Through its 6 Te, Sc shares edges with 2 Sc and 4 Sb. Through its 6 Te, Sb shares edges with 4 Sc and 2 Sb. That count leaves out K.", "The relaxed crystal is itself among the listed phases, one from Alexandria.", "No moments survive from a start with parallel spins.", "The band gap is direct, at the zone-boundary point k = (0.5, 0, 0). Here k is in the reciprocal axes of the conventional cell."], "on_the_method": {"known_error": "On compounds with a large volume per atom in our tests, it missed measured formation enthalpies by 0.06 eV per atom and volumes by 1.7% on average. Its competing phases and elements may have used any of our builds. Put on one zero, their energies agreed within 0.13 meV per atom in nine of ten, but about one magnetic run in fifty ended in another state."}}, "run_times": {"relaxation_and_ground_state": ["The learned potential PET-MAD, first guess at the structure, which DFT may not use (8 atoms): 8 s on 4 vCPUs (Intel Xeon).", "r²SCAN+rVV10 single point, 3 runs (8 atoms): from 11 s (24 k-points) to 25 s (140 k-points) on 4 vCPUs (Intel Xeon), summing to 53 s.", "r²SCAN+rVV10 relaxation (8 atoms, 36 k-points, 5 steps): 22 s on 4 vCPUs (Intel Xeon).", "r²SCAN+rVV10 single point with band energies (8 atoms, 36 k-points, bands at 96 k-points): 28 s on 16 vCPUs (Intel Xeon).", "r²SCAN+rVV10 single point with band energies, 2 runs (8 atoms, 36 k-points): 14 s (bands at 15 k-points) and 19 s (bands at 32 k-points) on 4 vCPUs (Intel Xeon).", "r²SCAN+rVV10+SOC single point with band energies, 2 runs (8 atoms, 24 k-points): 8 s (with a search for the band edges over many further k-points) and 10 s (bands at 10 k-points) on 16 vCPUs.", "Together these used 20 vCPU-minutes."]}}